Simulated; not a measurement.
{"formula": "La4FeSb2S10", "space_group": "Pbcm", "property": "a calculation that gave no result", "of": "relaxed structure and ground state", "method": {"name": "vdW-DF3-opt2", "program": "VASP 6.6.1", "in_general": "The crystal is relaxed with density functional theory in VASP, a plane-wave PAW code, using vdW-DF3-opt2, a nonlocal van der Waals functional, with spin. DFT starts from a learned potential's guess (PET-MAD or PET-OMat) where that lies near the starting structure, and from the starting structure too where the guess goes far. A few collinear magnetic orders are tried wherever a moment survives, and the relaxation keeps the starting symmetry unless such an order lowers it. All this is at 0 K, for perfectly ordered crystals, without zero-point energy, spin–orbit coupling or a Hubbard U. VASP gives the energies, forces and stresses, and our own optimiser moves the atoms and the cell, with the stress corrected for the finite cutoff."}, "notes": ["Its times may leave out other runs that it had begun."], "structure": {"relaxed_in": null, "starting_structure": "a measured one from the Crystallography Open Database", "before_relaxation": {"space_group": "Pbcm", "cell": {"a": 15.066, "b": 7.59, "c": 13.341}, "sites": [["La", "4c", 0.1226, 0.25, 0], ["La", "4c", 0.627, 0.25, 0], ["La", "4d", 0.1897, 0.6206, 0.25], ["La", "4d", 0.4372, 0.377, 0.25], ["Fe", "4c", 0.3756, 0.25, 0], ["Sb", "4d", 0.0354, 0.9549, 0.25], ["Sb", "4d", 0.2842, 0.0488, 0.25], ["S", "4d", 0.125, 0.2397, 0.25], ["S", "4d", 0.3734, 0.7597, 0.25], ["S", "8e", 0.0436, 0.5775, 0.1047], ["S", "8e", 0.2082, 0.5843, 0.6052], ["S", "8e", 0.2897, 0.0763, 0.6024], ["S", "8e", 0.4647, 0.0863, 0.1049]]}}, "notes_on_the_results": {"notes": ["It was stopped before it finished."]}, "run_times": {"this_calculation": ["The learned potential PET-OMat, first guess at the structure, which DFT may not use (68 atoms): 11 s on 4 vCPUs (AMD EPYC).", "VASP, vdW-DF3-opt2 single point (68 atoms, 4 k-points, spin-polarised, light settings): 2.6 h on 32 vCPUs (Intel Xeon).", "The learned potential PET-OMat, finite-difference Hessian to precondition DFT's relaxation, 2 runs (68 atoms): 14 to 21 s each on 4 vCPUs.", "VASP, vdW-DF3-opt2 relaxation (68 atoms, 12 k-points, spin-polarised, 5 steps): 4.6 h on 32 vCPUs (Intel Xeon).", "VASP, vdW-DF3-opt2 relaxation, unfinished (68 atoms, 16 k-points, spin-polarised): 5.0 h on 32 vCPUs (Intel Xeon).", "Together these used 392 vCPU-hours."]}}